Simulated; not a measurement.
{"material": "AlN with Mg on 16.7% of the cation sites and Ta on 8.33% of the cation sites, as a (0001) film at -2% biaxial strain", "wanted": "its permittivity, stiffness and piezoelectric constants", "series": ["AlN with 8 Mg on cation sites and 4 Ta on cation sites, in a cell of 48 formula units, as a film: the strain changes", "AlN with 2n Mg on cation sites and n Ta on cation sites, in a cell of 48 formula units, as a film at -2% strain: the number n changes"], "method": "Plane-wave PAW DFT in our DFT code, at 0 K, in a neutral periodic cell of 48 formula units, Al36Mg8Ta4N48, with a smooth cutoff centred at 570 eV (510 in HSE06). Structures were searched with the learned potential PET-MAD, and relaxed on the forces of r²SCAN+rVV10. The cations are in one fixed quasi-random arrangement. The film is a bulk cell with no surfaces, whose plane is held at this strain from the same composition's stress-free wurtzite phase (positive is tensile). Its height is free. Values in r²SCAN, PBEsol and LDA are each relaxed again in that functional, on its own lattice. Gaps are between the last filled and the first empty level on four k-points that include Γ, after a search for lower electronic states, and HSE06's are on the r²SCAN+rVV10 structures. Optical permittivities and Born charges are by perturbation theory, on k-points that our DFT code refines. The ions' harmonic response, the stiffness and the Berry phases are by finite differences on the k-point (¼, ¼, ¼).", "definitions": "Permittivities are relative and at fixed strain, stiffnesses are at fixed field, and piezoelectric constants are the proper ones. All are those of one domain, with no part from moving walls, hopping defects or a change of phase. Axis 3 is c, from a cation to the anion that it bonds along c, and the tensors are averaged about it. d33f = e33/C33 and e31f = e31 − e33·C13/C33 are a clamped film's, kt² = e33²/(e33² + ε₀·ε33·C33), and the sound speed is the longitudinal one at open circuit. Stiffnesses are the slopes of the stress in the strained state, and C13 is that of σ3. The effective polar frequency is that at which one vibration with all the Born charges' strength would give the ions' part of the permittivity. The shifts are means along axis 3, for a field or a strain along it, and linearity is tested only there. Coordinations are Hoppe's effective ones.", "known_errors": ["Mean errors of r²SCAN+rVV10 against measurements at room temperature, with marks that were set beforehand: undoped wurtzites' stiffness, 5% on 15 values (mark 10%); undoped wurtzites' piezoelectric constants, 17% on 6 values (mark 20%); undoped wurtzites' static permittivity, 8% on 5 values (mark 15%); AlScN's stiffness, 5% on 14 values (mark 10%) and 8% on 6 changes with doping (mark 50%); AlScN's piezoelectric constants e, 10% on 11 values (mark 20%) and 22% on 2 changes with doping (mark 50%); AlScN's piezoelectric constants d, 13% on 7 values (mark 30%); d33 in wurtzite alloys other than AlScN, 57% on 4 values (mark 30%), which misses; their gain in d33, 37% on 6 changes with doping (mark 50%); AlN alloys' coupling, 36% on 7 values (mark 30%) and 65% on 2 changes with doping (mark 50%), which misses; AlN alloys' sound speed, 6% on 5 values (mark 7%) and 20% on 3 changes with doping (mark 50%); AlN alloys' static permittivity, 19% on 8 values (mark 20%); wurtzites' optical permittivity, 12% on 11 values (mark 10%) and 37% on 5 changes with doping (mark 50%), which misses.", "For AlN and its alloys alone, the sizes were off by these amounts: static permittivity −35 to +15% (9 values); constants e −13 to +24% (14 values); constants d −22 to +28% (9 values); coupling −4 to +94% (7 values); stiffness −16 to +14% (19 values); optical permittivity −6 to −3% (3 values).", "Most alloys' measured values are films' or resonators', and laboratories differ by up to about half, so that error may not all be the method's. Strained films, GaN's piezoelectric constants and hosts other than AlN, GaN and ZnO weren't checked against measurements.", "Against denser k-meshes, in three alloys, the semilocal permittivities, stiffnesses and e33 moved by 0.2% at most, and the shears' e by under 2%.", "In 8 polar cells VASP, along our DFT code's patterns of shifts, differed on average by 12.6% in the ions' part of ε33, 1.2% in e33 and 0.3% in C33.", "In 12 nitride alloys, the standard deviation between two or three quasi-random arrangements was 0 to 8% in e33, 1 to 12% in d33f and 0 to 5% in ε33."], "phases": {"wurtzite": {"static_permittivity_33": {"r²SCAN+rVV10": 9.78, "r²SCAN": 9.81, "PBEsol": 10.5, "LDA": 10.27}, "static_permittivity_11": {"r²SCAN+rVV10": 8.23, "r²SCAN": 8.25, "PBEsol": 8.82, "LDA": 8.64}, "optical_permittivity_33": {"r²SCAN+rVV10": 4.81, "r²SCAN": 4.78, "PBEsol": 5.27, "LDA": 5.19}, "optical_permittivity_11": {"r²SCAN+rVV10": 4.55, "r²SCAN": 4.53, "PBEsol": 4.96, "LDA": 4.89}, "e33_C_per_m2": {"r²SCAN+rVV10": 1.35, "r²SCAN": 1.29, "PBEsol": 1.41, "LDA": 1.49}, "e31_C_per_m2": {"r²SCAN+rVV10": -0.67, "r²SCAN": -0.65, "PBEsol": -0.7, "LDA": -0.73}, "e15_C_per_m2": {"r²SCAN+rVV10": -0.42, "r²SCAN": -0.4, "PBEsol": -0.44, "LDA": -0.46}, "d33f_pm_per_V": {"r²SCAN+rVV10": 3.96, "r²SCAN": 3.8, "PBEsol": 4.47, "LDA": 4.54}, "e31f_C_per_m2": {"r²SCAN+rVV10": -1.13, "r²SCAN": -1.08, "PBEsol": -1.21, "LDA": -1.28}, "thickness_coupling_kt2_percent": {"r²SCAN+rVV10": 5.8, "r²SCAN": 5.4, "PBEsol": 6.3, "LDA": 6.9}, "C33_GPa": {"r²SCAN+rVV10": 341, "r²SCAN": 340, "PBEsol": 315, "LDA": 329}, "C11_GPa": {"r²SCAN+rVV10": 369, "r²SCAN": 369, "PBEsol": 342, "LDA": 358}, "C12_GPa": {"r²SCAN+rVV10": 158, "r²SCAN": 155, "PBEsol": 152, "LDA": 161}, "C13_GPa": {"r²SCAN+rVV10": 116, "r²SCAN": 113, "PBEsol": 114, "LDA": 121}, "C44_GPa": {"r²SCAN+rVV10": 94, "r²SCAN": 95, "PBEsol": 85, "LDA": 88}, "sound_speed_along_c_km_per_s": {"r²SCAN+rVV10": 9.36, "r²SCAN": 9.35, "PBEsol": 9.05, "LDA": 9.17}, "gap_eV": {"r²SCAN+rVV10": 2.12, "r²SCAN": 2.13, "PBEsol": 1.77, "LDA": 1.75, "HSE06": 2.95}, "lattice_constants_A": {"r²SCAN+rVV10": [3.116, 5.098], "r²SCAN": [3.12, 5.106], "PBEsol": [3.125, 5.11], "LDA": [3.1, 5.067]}, "what_explains_them_in_r²SCAN+rVV10": {"c_over_a": 1.636, "mean_u": 0.3778, "least_and_most_buckling_of_a_column_A": [0.45, 0.73], "volume_per_cation_site_A3": 21.44, "density_g_per_cm3": 4.134, "by_element": {"Al": {"coordination": 3.9, "bond_A": 1.878, "bader_charge_e": 2.5, "born_charge_11_33_e": [2.58, 2.7], "shift_against_N_pm_per_MV_per_cm": 0.21, "shift_against_N_pm_per_percent_of_strain": 0.77}, "Mg": {"coordination": 3.9, "bond_A": 2.023, "bader_charge_e": 1.69, "born_charge_11_33_e": [1.83, 2.01], "shift_against_N_pm_per_MV_per_cm": 0.24, "shift_against_N_pm_per_percent_of_strain": 1.32}, "Ta": {"coordination": 3.9, "bond_A": 1.932, "bader_charge_e": 2.5, "born_charge_11_33_e": [3.73, 4.14], "shift_against_N_pm_per_MV_per_cm": 0.22, "shift_against_N_pm_per_percent_of_strain": 1.58}, "N": {"coordination": 3.9, "bond_A": 1.9, "bader_charge_e": -2.36, "born_charge_11_33_e": [-2.55, -2.71]}}, "mean_stress_in_the_plane_GPa": -8.4, "effective_polar_frequency_11_33_per_cm": [659, 600], "ions'_part_of_the_permittivity_33": {"linear": 4.97, "between fields of ±1 MV/cm": 4.97}, "with_the_ions_clamped": {"e33_C_per_m2": -0.56, "C33_GPa": 465}, "ions'_part_of_e33_C_per_m2": {"linear": 1.91, "between strains of ±0.5%": 1.91}}}}, "changes": {"from": "AlN with Mg on 16.7% of the cation sites and Ta on 8.33% of the cation sites, as a (0001) film at 0% biaxial strain", "the wurtzite phase's static permittivity along c": {"r²SCAN+rVV10": -0.55, "r²SCAN": -0.53, "PBEsol": -0.64, "LDA": -0.63, "methods_agree_on_the_sign": "yes"}, "the wurtzite phase's e33, in C/m²": {"r²SCAN+rVV10": -0.46, "r²SCAN": -0.46, "PBEsol": -0.49, "LDA": -0.51, "methods_agree_on_the_sign": "yes"}, "the wurtzite phase's d33 with its plane clamped, in pm/V": {"r²SCAN+rVV10": -2.42, "r²SCAN": -2.33, "PBEsol": -2.84, "LDA": -2.88, "methods_agree_on_the_sign": "yes"}, "the wurtzite phase's thickness coupling kt², in %": {"r²SCAN+rVV10": -5.4, "r²SCAN": -5.1, "PBEsol": -6.0, "LDA": -6.4, "methods_agree_on_the_sign": "yes"}, "the wurtzite phase's C33, in GPa": {"r²SCAN+rVV10": 56, "r²SCAN": 55, "PBEsol": 55, "LDA": 59, "methods_agree_on_the_sign": "yes"}}, "r²SCAN+rVV10_structure_of_the_wurtzite_phase": {"cell_A": [[9.349, 0.0, 0.0], [0.0, 10.795, 0.0], [0.0, 0.0, 10.197]], "fractional_positions": {"Al": "0.9995 0.0012 0.9961; 0.1613 0.2502 0.9998; 0.9970 0.1650 0.2459; 0.1572 0.4112 0.2508; 0.9977 0.0018 0.4994; 0.1589 0.2526 0.4915; 0.9922 0.1667 0.7516; 0.1564 0.4177 0.7557; 0.9973 0.4997 0.9998; 0.0016 0.6615 0.2548; 0.1632 0.9252 0.2564; 0.9961 0.4963 0.5022; 0.1571 0.7546 0.4980; 0.9922 0.6633 0.7512; 0.1587 0.9216 0.7556; 0.3321 0.1692 0.2575; 0.5030 0.4076 0.2547; 0.5048 0.2499 0.4897; 0.3330 0.4918 0.9999; 0.5060 0.7529 0.9899; 0.5022 0.9302 0.2577; 0.5057 0.7542 0.5010; 0.5073 0.9191 0.7523; 0.8302 0.2471 0.9973; 0.6698 0.1634 0.2514; 0.6708 0.9994 0.4988; 0.8337 0.2500 0.4992; 0.6738 0.1644 0.7489; 0.8336 0.4156 0.7503; 0.6679 0.4985 0.9937; 0.8397 0.7520 0.9893; 0.8366 0.9246 0.2522; 0.6719 0.4930 0.5071; 0.8389 0.7538 0.5036; 0.6768 0.6652 0.7529; 0.8354 0.9188 0.7517", "Mg": "0.1558 0.7553 0.9983; 0.3333 0.9997 0.0019; 0.5061 0.2499 0.0038; 0.3326 0.9988 0.4900; 0.5074 0.4145 0.7572; 0.3312 0.4904 0.4991; 0.6692 0.0006 0.9978; 0.8385 0.4097 0.2507", "Ta": "0.3312 0.1666 0.7401; 0.3304 0.6669 0.2510; 0.3322 0.6688 0.7545; 0.6723 0.6698 0.2474", "N": "0.0010 0.9994 0.1864; 0.1658 0.2482 0.1869; 0.9972 0.1648 0.4348; 0.1515 0.4141 0.4327; 0.9985 0.0036 0.6856; 0.1560 0.2552 0.6835; 0.9994 0.1690 0.9366; 0.1638 0.4165 0.9410; 0.0100 0.5069 0.1835; 0.1633 0.7531 0.2023; 0.9973 0.6638 0.4409; 0.1514 0.9123 0.4381; 0.9993 0.5004 0.6897; 0.1593 0.7520 0.6879; 0.9902 0.6578 0.9320; 0.1568 0.9238 0.9324; 0.3323 0.0016 0.2083; 0.5007 0.2455 0.2049; 0.3297 0.1807 0.4436; 0.5139 0.4159 0.4372; 0.3332 0.9914 0.6950; 0.5061 0.2409 0.6786; 0.3233 0.1771 0.9247; 0.5005 0.4274 0.9527; 0.3314 0.4950 0.1944; 0.4990 0.7575 0.1841; 0.3338 0.6774 0.4404; 0.5142 0.9097 0.4385; 0.3200 0.5039 0.6998; 0.5077 0.7474 0.6862; 0.3394 0.6608 0.9450; 0.4999 0.9060 0.9291; 0.6687 0.9970 0.2002; 0.8323 0.2375 0.1822; 0.6709 0.1639 0.4400; 0.8334 0.4155 0.4496; 0.6701 0.9979 0.6856; 0.8346 0.2512 0.6859; 0.6759 0.1710 0.9258; 0.8339 0.4158 0.9400; 0.6583 0.5063 0.1861; 0.8431 0.7525 0.1861; 0.6701 0.6649 0.4389; 0.8355 0.9146 0.4388; 0.6780 0.5072 0.6893; 0.8343 0.7527 0.6874; 0.6708 0.6674 0.9423; 0.8447 0.9113 0.9335"}}, "run_times": ["one phase's search with PET-MAD, and its r²SCAN+rVV10 relaxations in our DFT code, 2 runs (96 atoms): 186 to 250 s each on 8 vCPUs (AMD EPYC).", "one phase's r²SCAN+rVV10 relaxations in our DFT code as a clamped film, with starts and steps from PET-MAD (96 atoms): 176 s on 8 vCPUs (Intel Xeon).", "r²SCAN+rVV10 relaxations and responses to fields and strains, for 1 phase, in our DFT code (96 atoms): 849 s on 16 vCPUs (Intel Xeon).", "the phases relaxed again in r²SCAN, in our DFT code, with steps from PET-MAD (96 atoms): 93 s on 8 vCPUs (Intel Xeon).", "r²SCAN relaxations and responses to fields and strains, for 1 phase, in our DFT code (96 atoms): 1,272 s on 16 vCPUs (Intel Xeon).", "the phases relaxed again in PBEsol, in our DFT code, with steps from PET-MAD (96 atoms): 52 s on 8 vCPUs (AMD EPYC).", "PBEsol relaxations and responses to fields and strains, for 1 phase, in our DFT code (96 atoms): 364 s on 16 vCPUs (AMD EPYC).", "the phases relaxed again in LDA, in our DFT code, with steps from PET-MAD (96 atoms): 90 s on 8 vCPUs (Intel Xeon).", "LDA relaxations and responses to fields and strains, for 1 phase, in our DFT code (96 atoms): 262 s on 16 vCPUs (AMD EPYC).", "HSE06 single points in our DFT code, with a search for lower electronic states (96 atoms): 149 s on 16 vCPUs (AMD EPYC)."]}